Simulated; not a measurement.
{"formula": "K3Na2TlF9", "space_group": "P-3m1", "property": "magnetic ground state among collinear orders", "method": {"name": "r²SCAN", "program": "dft", "known_error": "On oxides and halides that come out as metals without a U in our tests, it told rightly whether a magnet has a net moment or is an antiferromagnet in 25 of 44, and gave moments to 32 of 38 that have no magnetic order. Its competing phases and elements may have used any of our builds. Put on one zero, their energies agreed within 0.13 meV per atom in nine of ten, but about one magnetic run in fifty ended in another state."}, "notes": ["The moments are spins alone, and a site's is that within a sphere whose radius is about 0.4 of its atom's shortest bond.", "A label such as F1 counts that element's sites, in the structure's order.", "The values with spin–orbit coupling rest on a further run, with no atom moved and the spins started along c. All the others leave it out.", "Without a U, r²SCAN can turn an insulating oxide or halide with moments into a metal.", "r²SCAN can give a metal moments that are too large, or that the real one lacks, and can choose the wrong order."], "caution": "Some of these results are doubtful; see the notes after them.", "values": {"magnetic_order": "ferromagnetic", "kind_of_order_is_decided_in_this_method": false, "net_moment_μB_per_formula_unit": 1.0, "magnetisation_T": 0.048, "site_moments_μB": {"F1": 0.28}, "spin_polarisation_at_fermi_level_percent": -95, "whole_band_gap_of_the_insulating_spin_eV": 4.9, "with_spin_orbit": {"sizes_of_spin_moments_μB": {"F": {"from": 0.03, "to": 0.27}}, "net_spin_moment_μB_per_formula_unit": 1.0}, "without_it_on_the_same_k_points": {"sizes_of_spin_moments_μB": {"F": {"from": 0.03, "to": 0.28}}, "net_spin_moment_μB_per_formula_unit": 1.0}, "list_of_orders": [{"order": "parallel spins", "energy_meV_per_magnetic_atom": 0}, {"order": "spins opposed in none of the F1–F1 pairs at 3.01 Å, none at 5.21 Å and all at 7.80 Å", "energy_meV_per_magnetic_atom": 1.4}, {"order": "spins opposed in 2/3 of the F1–F1 pairs at 3.01 Å, 2/3 at 5.21 Å and none at 7.80 Å", "energy_meV_per_magnetic_atom": 17.1}, {"order": "spins opposed in 1/3 of the F1–F1 pairs at 3.01 Å, 2/3 at 5.21 Å and all at 7.80 Å", "energy_meV_per_magnetic_atom": 17.1}]}, "structure": {"cell": {"a": 6.015, "c": 7.804}, "sites": [["K", "1a", 0, 0, 0], ["K", "2d", "1/3", "2/3", 0.2916], ["Na", "2d", "1/3", "2/3", 0.8255], ["Tl", "1b", 0, 0, 0.5], ["F", "3e", 0.5, 0, 0], ["F", "6i", 0.1624, 0.8376, 0.6678]], "relaxed_in": "r²SCAN", "starting_structure": "a calculated one from the Alexandria database"}, "ground_state": {"method": "r²SCAN", "program": "dft", "energy_above_hull_meV_per_atom": 68}, "notes_on_the_results": {"notes": ["By their coarse meshes of k-points, the list's energies can be several meV off.", "The polarisation is averaged over about 0.1 eV, and is negative since it favours the minority spin.", "The magnetic order is undecided, since the lowest states are too close to rank with confidence. One of them has opposed spins and no net moment, and the values are for another.", "This is the lowest state found from seven collinear starts. The list's distances and energies, per magnetic atom, are from rougher runs with fewer k-points, on the structure relaxed from parallel spins. With the full k-points, and relaxed only where that promised a gain, the best other state lies 1.4 meV per magnetic atom higher. The list leaves out further states, from +17.3 up. The atoms that count as magnetic here are 1/3 of the F.", "The ground state's Fermi level lies about 0.1 eV below a gap of about 4.6 eV, with 1 hole between them for every 15 atoms. It is a half-metal, with its gap in the majority spin. The polarisation's average reaches an edge of that gap, so the polarisation isn't a half-metal's 100% in the other spin, and the crystal may only be near one."]}}